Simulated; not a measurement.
{"formula": "Ge", "space_group": "P4_32_12", "property": "Seebeck coefficient against doping and temperature", "of": {"carriers": "electrons"}, "method": {"name": "Boltzmann equation at a constant relaxation time, on HSE06's bands with spin–orbit coupling, as our own script fitted them to its levels and r²SCAN's", "program": "The DFT code and BoltzTraP2 26.3.1", "known_error": "In our tests on 16 doped crystals with gaps under 1 eV in r²SCAN, it missed 66 measured coefficients by 20 μV/K in the median, and nine in ten by under 70."}, "notes": ["BoltzTraP2 interpolated the bands from 578 k-points that symmetry leaves distinct, and misses further points near the edges by about 4 meV.", "Each mass is that of one parabolic band with as many electrons and the same conductivity or Seebeck coefficient. Those are of the electrons alone, and count the undoped crystal's own among them.", "The values without an axis are for grains of all orientations side by side.", "While one sign of carrier conducts, the coefficient depends on how the relaxation time changes with energy, and not on its length. The second set of values has scattering in proportion to the density of states, which in doped crystals missed measurements by more, nearly always falling short, and sometimes had the wrong sign.", "Doping only moves the Fermi level in the static crystal's bands, which is crude at 10²¹ per cm³. Phonon drag and polarons are left out, and whether the crystal can be so doped or so heated isn't calculated.", "The remaining notes are on the crystal's structure and ground state.", "The measured crystal that matches it was made under high pressure, and may be only metastable at normal pressure.", "A real form can lie above another if it is made at high pressure or temperature. DFT can also misrank two forms, as r²SCAN puts rutile above anatase, and hcp Co above bcc."], "caution": "Some of these results are doubtful; see the notes after them.", "values": {"net_doping_per_cm3": [1e+18, 1e+19, 1e+20, 1e+21], "seebeck_coefficient_microvolt_per_K": {"300 K": [-332, -155, -65, -60], "600 K": [-454, -267, -149, -98], "900 K": [-527, -378, -227, -125]}, "seebeck_coefficient_with_scattering_by_density_of_states_microvolt_per_K": {"300 K": [-271, -102, 12, -10], "600 K": [-365, -176, -23, -9], "900 K": [-426, -241, -72, -11]}, "seebeck_coefficient_by_axis_microvolt_per_K": {"a": {"300 K": [-332, -154, -65, -63], "600 K": [-453, -266, -150, -101], "900 K": [-527, -380, -230, -127]}, "c": {"300 K": [-334, -157, -66, -51], "600 K": [-456, -269, -146, -88], "900 K": [-528, -374, -219, -118]}}, "conductivity_over_relaxation_time_1e18_per_ohm_m_s": {"300 K": [0.23, 2.2, 16, 110], "600 K": [0.19, 1.8, 15, 100], "900 K": [0.17, 1.5, 13, 96]}, "conductivity_over_relaxation_time_by_axis_1e18_per_ohm_m_s": {"a": {"300 K": [0.25, 2.3, 17, 120], "600 K": [0.21, 2.0, 16, 120], "900 K": [0.18, 1.6, 14, 110]}, "c": {"300 K": [0.19, 1.8, 14, 85], "600 K": [0.16, 1.5, 13, 80], "900 K": [0.14, 1.2, 11, 74]}}, "undoped_seebeck_coefficient_microvolt_per_K": {"600 K": -315, "900 K": -230}, "undoped_seebeck_coefficient_with_scattering_by_density_of_states_microvolt_per_K": {"600 K": -740, "900 K": -487}, "undoped_seebeck_coefficient_by_axis_microvolt_per_K": {"a": {"600 K": -269, "900 K": -217}, "c": {"600 K": -453, "900 K": -266}}, "undoped_conductivity_over_relaxation_time_1e18_per_ohm_m_s": {"600 K": 0.0015, "900 K": 0.057}, "undoped_conductivity_over_relaxation_time_by_axis_1e18_per_ohm_m_s": {"a": {"600 K": 0.0017, "900 K": 0.063}, "c": {"600 K": 0.0011, "900 K": 0.045}}, "undoped_carriers_of_each_sign_per_cm3": {"600 K": 5600000000000000.0, "900 K": 2.6e+17}, "fermi_level_above_the_conduction_band_bottom_eV": {"300 K": [-0.03, 0.05, 0.21, 0.43], "600 K": [-0.13, 0.0, 0.17, 0.41], "900 K": [-0.27, -0.09, 0.11, 0.38]}, "conductivity_mass_in_electron_masses": {"300 K": [0.12, 0.13, 0.18, 0.26], "600 K": [0.15, 0.15, 0.19, 0.27], "900 K": [0.18, 0.19, 0.22, 0.29]}, "seebeck_mass_in_electron_masses": {"300 K": [0.28, 0.3, 0.48, 2.0], "600 K": [0.37, 0.39, 0.65, 1.8], "900 K": [0.6, 0.63, 0.87, 1.6]}, "highest_power_factor_over_relaxation_time_1e10_W_per_m_K2_s": {"300 K": 40, "600 K": 99, "900 K": 150}, "doping_at_that_power_factor_per_cm3": {"300 K": 1e+21, "600 K": 1e+21, "900 K": 1e+21}, "seebeck_coefficient_at_that_power_factor_microvolt_per_K": {"300 K": -60, "600 K": -99, "900 K": -127}, "with_a_coefficient_of_at_least_100_microvolt_per_K": {"highest_power_factor_over_relaxation_time_1e10_W_per_m_K2_s": {"300 K": 5.3, "600 K": 99}, "doping_at_that_power_factor_per_cm3": {"300 K": 2e+19, "600 K": 9e+20}, "seebeck_coefficient_at_that_power_factor_microvolt_per_K": {"300 K": -127, "600 K": -101}}, "gap_of_these_bands_eV": 0.93}, "structure": {"cell": {"a": 5.948, "c": 7.09}, "sites": [["Ge", "4a", 0.0846, 0.0846, 0], ["Ge", "8b", 0.1272, 0.6692, 0.9944]], "relaxed_in": "r²SCAN", "starting_structure": "a measured one from the Crystallography Open Database"}, "ground_state": {"method": "r²SCAN", "program": "dft", "energy_above_hull_meV_per_atom": 177, "magnetic_order": "none"}, "notes_on_the_results": {"notes": ["The bands are r²SCAN's, corrected by a fit to HSE06's own levels at 36 k-points. Near the edges the fit misses a point that is left out of it by about 6 meV, on average.", "The bands have a gap of 0.93 eV, against a gap of 0.70 eV in r²SCAN with spin–orbit coupling. HSE06 was made self-consistent on a thin k-mesh, which can widen a narrow gap by about 0.05 eV.", "Within 0.3 eV of their bottom, the conduction bands have minima at a point near k = (0.35, 0.35, 0) (4 valleys), at a point near k = (0.4, 0, 0.45) (8 valleys, 0.21 eV higher) and at a point near k = (0.42, 0, 0.5) (4 valleys, 0.27 eV higher). Here k is in the reciprocal axes of the conventional cell. Valleys with a barrier of under 15 meV between them count as one.", "The undoped crystal's own electrons and holes change the coefficient by 10 μV/K or more up to 10¹⁸ per cm³ at 900 K, and the second set's often at heavier doping and lower temperature too. Those values hang on the gap, and on giving electrons and holes the same relaxation time.", "The undoped values hang on the gap, and the coefficient above all on the assumption that electrons and holes have the same relaxation time. At 600 K they hold only for a perfect crystal, since a real one's defects can outnumber so few carriers. At 300 K the gap is too wide for the sums to give them.", "The highest power factor is sought among the dopings of 10¹⁷ to 10²¹ per cm³ that give the coefficient the carriers' own sign, and leave the Fermi level within 0.5 eV of the gap. At 300 K it is still rising at one of those limits. At 300 and 600 K its coefficient is under 100 μV/K in size, so the carriers' own conduction of heat would leave a poor thermoelectric.", "The remaining notes are on the crystal's structure and ground state.", "Another structure of this formula, a measured one (COD 9011999) in space group Fd-3m, lies 176 meV per atom below the crystal.", "At its size, the gap in r²SCAN is typically 20 to 40% too narrow, by our tests, and can be under half the real one."]}, "run_times": {"this_property": ["r²SCAN+SOC single point with band energies, 11 runs (12 atoms, 72 k-points): from 12 s (bands at 2 k-points) to 1.7 min (bands at 58 k-points) on 16 vCPUs, summing to 7.8 min.", "Gaussian-process model of a hybrid's correction to the bands, 3 runs: 3 to 7 s each on 4 vCPUs (AMD EPYC), summing to 15 s.", "HSE06+SOC single point with band energies, 4 runs (12 atoms, 3×3×3 k-mesh, light settings): from 77 s (bands at 6 k-points) to 1.9 min (bands at 9 k-points) on 32 vCPUs (AMD EPYC), summing to 6.2 min.", "BoltzTraP2, band interpolation and Boltzmann transport (12 atoms, 22 bands, 578 irreducible k-points): 19 s on 4 vCPUs (Intel Xeon).", "BoltzTraP2, band interpolation and search for valleys (12 atoms, 22 bands, 578 irreducible k-points): 13 s on 4 vCPUs (AMD EPYC).", "Together these used 5.5 vCPU-hours."]}}